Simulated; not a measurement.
{"formula": "La11Pt4In9", "space_group": "Cmmm", "property": "electric field gradients and quadrupole couplings", "method": {"name": "r²SCAN", "program": "dft", "known_error": "These runs use's own PAW data, which differ from the ground state's."}, "notes": ["The gradients are for atoms at rest. Vzz is the tensor's principal value of largest size. A coupling is the size of eQVzz/h, for the isotope's tabulated quadrupole moment Q (Stone, IAEA, INDC(NDS)-0833, 2021). A site's number counts its element's sites in the structure's order.", "Spin–orbit coupling is left out, which can move the gradients at and beside Pt and In. In our tests it moved some heavy elements' by next to nothing, and Bi's in Bi₂Se₃ by over half.", "We haven't compared a gradient at Pt with measurement, so the known error doesn't cover it."], "caution": "Some of these results are doubtful; see the notes after them.", "structure": {"cell": {"a": 15.2, "b": 22.76, "c": 3.914}, "sites": [["La", "2a", 0, 0, 0], ["La", "4g", 0.3112, 0, 0], ["La", "4i", 0, 0.1613, 0], ["La", "4i", 0, 0.3736, 0], ["La", "8p", 0.2445, 0.1717, 0], ["Pt", "8q", 0.1553, 0.3989, 0.5], ["In", "2c", 0.5, 0, 0.5], ["In", "8q", 0.1005, 0.264, 0.5], ["In", "8q", 0.1484, 0.0695, 0.5]], "relaxed_in": "r²SCAN", "starting_structure": "a calculated one from the Alexandria database"}, "values": {"sites": {"La1": {"Vzz_1e21_V_per_m2": 13.1, "asymmetry": 0.05, "isotope": "139La", "quadrupole_coupling_size_MHz": 65.1, "highest_NQR_line_MHz": 14.0}, "La2": {"Vzz_1e21_V_per_m2": 5.93, "asymmetry": 0.45, "isotope": "139La", "quadrupole_coupling_size_MHz": 29.5, "highest_NQR_line_MHz": 6.2}, "La3": {"Vzz_1e21_V_per_m2": 5.71, "asymmetry": 0.59, "isotope": "139La", "quadrupole_coupling_size_MHz": 28.5, "highest_NQR_line_MHz": 5.88}, "La4": {"Vzz_1e21_V_per_m2": 6.82, "asymmetry": 0.12, "isotope": "139La", "quadrupole_coupling_size_MHz": 34.0, "highest_NQR_line_MHz": 7.27}, "La5": {"Vzz_1e21_V_per_m2": -6.99, "asymmetry": 0.96, "isotope": "139La", "quadrupole_coupling_size_MHz": 34.8, "highest_NQR_line_MHz": 6.73}, "Pt": {"Vzz_1e21_V_per_m2": 39.5, "asymmetry": 0.47, "Vzz_axis": "along c"}, "In1": {"Vzz_1e21_V_per_m2": 2.96, "asymmetry": 0.44, "isotope": "115In", "quadrupole_coupling_size_MHz": 55.3, "highest_NQR_line_MHz": 9.08}, "In2": {"Vzz_1e21_V_per_m2": 6.48, "asymmetry": 0.2, "isotope": "115In", "quadrupole_coupling_size_MHz": 121, "highest_NQR_line_MHz": 20.1}, "In3": {"Vzz_1e21_V_per_m2": 5.5, "asymmetry": 0.67, "isotope": "115In", "quadrupole_coupling_size_MHz": 103, "highest_NQR_line_MHz": 16.5}}}, "ground_state": {"method": "r²SCAN", "program": "dft", "energy_above_hull_meV_per_atom": 0, "magnetic_order": "none"}, "notes_on_the_results": {"notes": ["By Löwdin's projections in the DFT code, Pt's d orbitals hold 8.96 electrons, and dxy + dx²−y² − (dxz + dyz)/2 − dz² is +0.02, with z along the axis of Vzz. These counts move charge from anions to cations, so they compare only between sites with like neighbours, and to about 0.03 electron. A positive imbalance makes Vzz more positive, but uneven p orbitals, which aren't counted, often outweigh it.", "The gradient at Pt is what is left of large parts that cancel.", "At La1, La2, La3, La4, La5, In1, In2 and In3, a coarser mesh of k-points may change the gradient by up to a quarter, or by 0.04 × 10²¹ V/m² where it is small.", "Where the asymmetry is near 1, Vzz's sign and axis say little."]}, "run_times": {"this_property": ["r²SCAN single point with electric field gradients (24 atoms, 264 k-points): 55 s on 16 vCPUs (Intel Xeon).", "r²SCAN single point with electric field gradients on a coarser k-mesh as a check (24 atoms, 168 k-points): 2.5 min on 4 vCPUs (Intel Xeon).", "r²SCAN single point (24 atoms, 168 k-points): 57 s on 16 vCPUs (Intel Xeon).", "Together these used 40 vCPU-minutes."]}}